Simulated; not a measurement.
{"step": "HCOOH* → COOH* + H*", "covered_by": "acac*, 3 in the cell, or 1.9 a nm²", "abbreviations": {"acac": "acetylacetonate, C5H7O2"}, "face": "Rh(111)", "about": "Part of a network of reactions for the thermal atomic layer deposition of Rh on itself. The slab was cut from the crystal at rev-vdW-DF2's lattice (a = 3.811 Å), and is 6.6 Å thick, with its lowest 50% of atoms held. In rev-vdW-DF2's tests of this slab with Cl, CO and an adatom, a finer k-mesh than the energies' moved an energy of adsorption by up to 0.01 eV (0.6%), a wider cell (where the site was the same) by 0.04 eV (2.1%), and more held layers by 0.06 eV (3.0%), where the percentages are of those energies' mean size. The clean slab has no moment in rev-vdW-DF2, but r²SCAN+rVV10 has a magnetic state that is 3 meV an atom lower, which isn't used.", "method": "Plane-wave PAW DFT in our DFT code. rev-vdW-DF2 made the structures and vibrations, from starts that learned potentials proposed, and r²SCAN+rVV10, optB88-vdW and RPBE are single points on those structures. optB88-vdW is close kin to rev-vdW-DF2, so their agreement shows little. RPBE has no dispersion, so it binds large fragments too weakly, to the slab and to each other. A star marks what is adsorbed. Energies are electronic, with no zero-point energy unless they say so. PET-MAD ran with D3 dispersion. The slab is Rh100, with its lowest 50 atoms held, in a cell of 1.57 nm² by 25 Å, with a dipole correction. Its k-mesh is 2×2 shifted for structures and 3×3 for energies, which are extrapolated from a Gaussian smearing of 0.2 eV. Each energy had a search for lower electronic states. rev-vdW-DF2's also tested for a magnet, and the other methods have spin only where it found one. In a bond or a structure the slab's atoms are marked (s) and the layer's (l), and z is from the slab's highest atom under the layer alone. Atoms count as bonded within 1.22 times the sum of their covalent radii plus 0.1 Å, and hollows of different stacking aren't told apart. Wavenumbers are with the slab held still, so by the reduced mass the stretch of a bond to one of its atoms is too low, by up to about half where that atom is much the lighter. The layer is held still too, so the stretch of a heavy atom's bond to one of its light atoms can be several times too low. The layer's copies are spectators, and whatever the equation names is added to them. Every structure has that same count, which stay whole on the slab but are arranged anew, and its energy is taken against the layer alone, as its own search arranged it, which needn't be the lowest way. What is added can squeeze the spectators into the rest of a small cell, which can cost more than on a wide face at this coverage. Only a metal atom that is added, bare or in a complex, may bond to spectators, and not if one of its ligands is their like. Any other bond to one counts as another species, and so as another step. Whether such a layer would form, or last at a process's temperature, isn't tested here. Each reactant and product is at its lowest found, in a cell of its own with the whole layer.", "the_layer_alone_in_rev-vdW-DF2": {"copies_by_their_bonds": {"C to 1 Rh (×3); O to 1 Rh; O to 2 Rh": 3}}, "search": "The learned potential PET-MAD began 18 scans and 40 guesses with the bonds half made, tried tops in 112 further arrangements of the spectators, and refined the lowest. DFT tried 3 of its lowest paths, and a lower one may exist. Moves between sites, of the spectators too, are taken to be faster than the step.", "known_errors": ["Against 15 barriers of small molecules on Ru, Rh, Ir and NiAl, derived from measurements (three are those of functionals that match molecular beams, one of them RPBE), the mean absolute error was 0.41 eV (46% of the mean size) in rev-vdW-DF2, 0.50 (55%) in r²SCAN+rVV10, 0.35 (39%) in optB88-vdW and 0.16 (18%) in RPBE. On average rev-vdW-DF2 put the 7 from the gas 0.56 eV (77%) too low, the 5 splittings on the surface 0.29 eV (31%) too low and the 3 recombinations 0.28 eV (22%) too high. In rev-vdW-DF2, 29 differences between them of over 0.2 eV (0.87 on average) were 58% off, and 86% had the right sign. So rev-vdW-DF2 missed our pass mark (0.2 eV and 25%, with differences under 50% off and 85% right in sign). RPBE met it. Trends between faces are barely tested. No measured case had a halogen, a precursor or a large ligand, or was on Mo or a silicide.", "That check is of clean faces. Among spectators only two values were checked, water's binding among O on Ru and CO's barrier to burning among O on Rh (with 0.44 of a layer, against the measured 0.5), and the mean absolute error was 0.18 eV (20% of the mean size) in rev-vdW-DF2, 0.33 (37%) in r²SCAN+rVV10, 0.18 (21%) in optB88-vdW and 0.27 (30%) in RPBE. These are too few for a pass.", "A lower arrangement may exist. A fragment that is no step's reactant has seldom had such a start.", "Of 161 random states and tops on covered faces, a search twice as long from another seed found one lower by over 0.1 eV for 29 (18%), by 1.12 eV at most, and only a higher one for 25. It found one for 1 of the 2 that had none.", "In 14 random cases with no spin in the narrower cells, VASP's r²SCAN+rVV10 gave the saddles' heights over their two ends within 0.008 eV of this program's on average (1.0% of their mean size), and 0.04 eV at worst."], "outcome": "The top is a saddle that was converged on DFT's forces, with a negative curvature along its mode. DFT relaxations from its two sides gave the structures before and after it. Those could stop at 0.05 eV/Å, so either may be a shelf and no true minimum.", "top_above_the_reactants_eV": {"covered": {"rev-vdW-DF2": 0.39, "r²SCAN+rVV10": 0.29, "optB88-vdW": 0.49, "RPBE": 0.7, "range": "0.41 eV, 88% of their mean size (0.20 eV without RPBE)"}}, "top_above_the_free_molecule_eV": {"covered": {"rev-vdW-DF2": -0.41, "r²SCAN+rVV10": -0.72, "optB88-vdW": -0.4, "RPBE": 0.78, "range": "1.50 eV, 260% of their mean size (0.32 eV without RPBE)", "signs": "differ, but only by RPBE's"}, "clean": {"rev-vdW-DF2": -0.28, "r²SCAN+rVV10": -0.53, "optB88-vdW": -0.28, "RPBE": 0.53}}, "top_above_the_products_eV": {"covered": {"rev-vdW-DF2": 1.18, "r²SCAN+rVV10": 1.2, "optB88-vdW": 1.18, "RPBE": 1.32, "range": "0.14 eV, 11% of their mean size (0.02 eV without RPBE)"}, "clean": {"rev-vdW-DF2": 1.05, "r²SCAN+rVV10": 1.15, "optB88-vdW": 1.0, "RPBE": 1.03}}, "reaction_energy_eV": {"covered": {"rev-vdW-DF2": -0.79, "r²SCAN+rVV10": -0.91, "optB88-vdW": -0.7, "RPBE": -0.62, "range": "0.29 eV, 38% of their mean size (0.21 eV without RPBE)", "signs": "agree"}}, "rise_of_the_top_from_the_clean_face_eV": {"rev-vdW-DF2": -0.13, "r²SCAN+rVV10": -0.19, "optB88-vdW": -0.12, "RPBE": 0.24, "range": "0.43 eV, 253% of their mean size (0.07 eV without RPBE)", "signs": "differ, but only by RPBE's"}, "rates": {"about": "By transition-state theory, at kT/h over the highest in free energy of the top and the two sides, with no tunnelling, diffusion or count of equivalent paths. Where two fragments meet, a constant is per site, and is to be multiplied by both coverages. The adsorbate's atoms vibrate harmonically on a rigid slab, with imaginary modes and those under 50 cm⁻¹ raised to that, which understates the entropy of what is loosely bound. They leave out the layer's own vibrations and the entropy of its arrangements.", "°C": [200, 300, 400], "forward": {"rev-vdW-DF2_zero_point_change_to_the_top_eV": -0.14, "rev-vdW-DF2_prefactor_over_the_top_at_300_°C_per_s": "1.6e+12", "log10_rate_constant_per_s": {"rev-vdW-DF2": [9.5, 10.0, 10.4], "r²SCAN+rVV10": [10.6, 10.9, 11.1], "optB88-vdW": [8.5, 9.2, 9.7], "RPBE": [6.2, 7.3, 8.1], "range": [4.4, 3.6, 3.0], "range_without_RPBE": [2.1, 1.7, 1.4]}}, "backward": {"rev-vdW-DF2_zero_point_change_to_the_top_eV": -0.03, "rev-vdW-DF2_prefactor_over_the_top_at_300_°C_per_s": "1.2e+13", "log10_rate_constant_per_s": {"rev-vdW-DF2": [0.8, 3.0, 4.5], "r²SCAN+rVV10": [0.6, 2.8, 4.4], "optB88-vdW": [0.7, 2.9, 4.5], "RPBE": [-0.7, 1.7, 3.5], "range": [1.5, 1.3, 1.0], "range_without_RPBE": [0.2, 0.2, 0.1]}}, "from_the_gas": {"about": "Of an ideal gas that is trapped at every collision, and then either leaves or takes this step, on 15 sites a nm². It assumes a free way to where the path begins, which may be a ready hole in the layer, so the real chance may be orders of magnitude lower.", "collisions_per_site_and_s_at_10_Pa": [12000.0, 11000.0, 10000.0], "log10_chance_per_collision_if_the_way_in_is_free": {"rev-vdW-DF2": [-0.1, -0.3, -0.7], "r²SCAN+rVV10": [0.0, 0.0, 0.0], "optB88-vdW": [-0.1, -0.4, -0.8], "RPBE": [-11.8, -10.5, -9.5], "range": [11.8, 10.5, 9.5], "range_without_RPBE": [0.1, 0.4, 0.8]}}}, "in_rev-vdW-DF2": {"apart": {"HCOOH*": "O to 1 Rh", "H*": "H to 3 Rh", "COOH*": "O to 1 Rh; C to 1 Rh"}, "along_the_path": {"before": {"eV_against_the_top_on_the_structures_mesh": -0.19, "parting_C2–H3_Å": 1.11, "bonded": "O to 1 Rh; C to 1 Rh"}, "top": {"eV_against_the_top_on_the_structures_mesh": 0.0, "parting_C2–H3_Å": 1.42, "bonded": "O to 1 Rh; C to 1 Rh; H to 1 Rh"}, "after": {"eV_against_the_top_on_the_structures_mesh": -0.86, "parting_C2–H3_Å": 2.67, "bonded": "O to 1 Rh; C to 1 Rh; H to 3 Rh"}}, "at_the_top": {"bonds_to_the_slab_Å": {"O1–Rh(s)": [2.19], "C2–Rh(s)": [2.03], "H3–Rh(s)": [1.67]}, "own_bonds_Å": {"O1–C2": 1.27, "C2–O4": 1.35, "O4–H5": 1.0}, "bader_charge_e": -0.25, "bader_charges_e": {"O1": -1.06, "C2": 1.27, "H3": 0.03, "O4": -1.1, "H5": 0.61}, "work_function_eV": {"the_layer_alone": 4.37, "with_it": 4.4}, "wavenumbers_cm-1": "547i 118 131 189 260 317 483 566 714 778 1043 1284 1354 1761 3163", "to_the_nearest_spectators_Å": ["H5–O(l) 1.82", "O1–H(l) 2.46", "O4–H(l) 2.71"], "structure_Å": "O1 0.00 0.00 1.91; C2 -1.24 0.20 1.73; H3 -2.06 -0.94 1.58; O4 -1.93 0.98 2.59; H5 -1.51 1.89 2.60; Rh(s) 0.67 -0.42 -0.13; Rh(s) -2.06 -0.44 -0.01; O(l) -1.18 3.41 1.64; H(l) 1.40 -1.78 2.86; H(l) -4.56 1.55 2.97"}}, "notes": ["Some of the clean face's values are from a cell of another width.", "On the clean face, the saddle's mode hardly changes the reacting C–H distance, so it's mainly another motion, such as a turn, a slide or an approach to the slab."], "doubts": ["The barrier to getting through the layer from the gas has no estimate here, and may be what limits this step."], "run_times": ["a search for a fragment's layers with the learned potential PET-MAD (226 atoms): 5,466 s on 16 vCPUs (AMD EPYC).", "anneals by molecular dynamics, and relaxations with a learned potential, and not DFT (142 atoms): 129 s on one shared H100.", "relaxations with a learned potential, and not DFT (142 atoms): 2 s on one shared H100.", "rev-vdW-DF2 relaxation of a slab in our DFT code, 4 runs (142 atoms): 173 to 250 s each on 16 vCPUs (AMD EPYC).", "a run of our DFT code that needed more memory (142 atoms): 953 s on 16 vCPUs (AMD EPYC).", "rev-vdW-DF2 single point on a slab in our DFT code, with a search for lower electronic states (142 atoms): 484 s on 32 vCPUs (AMD EPYC).", "a search for a fragment's poses with the learned potential PET-MAD (105 atoms): 525 s on 16 vCPUs (AMD EPYC).", "a search for a step's saddles with the learned potential PET-MAD, 2 runs (105 to 147 atoms): 2,205 to 3,024 s each on 16 vCPUs (AMD EPYC, Intel Xeon).", "a search for a fragment's poses among spectators with the learned potential PET-MAD (147 atoms): 821 s on 16 vCPUs (AMD EPYC).", "rev-vdW-DF2 search for a saddle and its ends in our DFT code, with the learned potential PET-MAD choosing the steps (147 atoms): 2,961 s on 16 vCPUs (AMD EPYC).", "rev-vdW-DF2 single point on a slab in our DFT code, with a search for lower electronic states, 3 runs (142 to 147 atoms): 87 to 1,408 s each on 16 vCPUs (AMD EPYC, Intel Xeon).", "r²SCAN+rVV10 single point on a slab in our DFT code, with a search for lower electronic states, 2 runs (142 to 147 atoms): 515 to 516 s each on 16 vCPUs (AMD EPYC).", "optB88-vdW single point on a slab in our DFT code, with a search for lower electronic states, 2 runs (142 to 147 atoms): 153 to 284 s each on 16 vCPUs (AMD EPYC, Intel Xeon).", "RPBE single point on a slab in our DFT code, with a search for lower electronic states, 2 runs (142 to 147 atoms): 143 to 425 s each on 16 vCPUs (AMD EPYC, Intel Xeon).", "rev-vdW-DF2 force constants of an adsorbate by finite differences in our DFT code (147 atoms): 1,192 s on 16 vCPUs (AMD EPYC)."]}